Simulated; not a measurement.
{"formula": "CaEu2AsCl3", "space_group": "P4/mmm", "property": "electric field gradients and quadrupole couplings", "method": {"name": "r²SCAN+rVV10", "program": "dft", "known_error": "In our tests on 74 crystals, none a known magnet or with a U, 83 quadrupole couplings lay typically 10% from the measured ones, but small ones can be far off, and in four salts with nearly degenerate d orbitals Fe's Mössbauer splittings were mostly 1.6 to 3 times too large."}, "notes": ["The gradients are for atoms at rest. Vzz is the tensor's principal value of largest size. A coupling is the size of eQVzz/h, for the isotope's tabulated quadrupole moment Q (Stone, IAEA, INDC(NDS)-0833, 2021). A site's number counts its element's sites in the structure's order.", "Spin–orbit coupling is left out, which can move the gradients at and beside Eu. In our tests it moved some heavy elements' by next to nothing, and Bi's in Bi₂Se₃ by over half.", "We haven't compared a gradient at Eu with measurement, so the known error doesn't cover it.", "The gradients are those of the magnetic state, whose order, uneven filling of the orbitals or slight distortion can give a site a gradient or an asymmetry that the structure's symmetry forbids. Where it makes a site's atoms differ, the largest is given. An NQR line leaves out the hyperfine field of that order, which would split it.", "The remaining notes are on the crystal's structure and ground state.", "r²SCAN can make the volume of a compound of divalent Eu 5% too small."], "caution": "Some of these results are doubtful; see the notes after them.", "structure": {"cell": {"a": 5.888, "c": 5.803}, "sites": [["Ca", "1a", 0, 0, 0], ["Eu", "2e", 0, 0.5, 0.5], ["As", "1b", 0, 0, 0.5], ["Cl", "1d", 0.5, 0.5, 0.5], ["Cl", "2f", 0, 0.5, 0]], "relaxed_in": "r²SCAN+rVV10", "starting_structure": "a calculated one from the Open Quantum Materials Database"}, "values": {"sites": {"Ca": {"Vzz_1e21_V_per_m2": -5.23, "asymmetry": 0.0, "isotope": "43Ca", "quadrupole_coupling_size_MHz": 5.16, "highest_NQR_line_MHz": 1.11}, "Eu": {"Vzz_1e21_V_per_m2": -20.2, "asymmetry": 0.16, "isotope": "151Eu", "quadrupole_coupling_size_MHz": 441, "highest_NQR_line_MHz": 132}, "As": {"Vzz_1e21_V_per_m2": 3.35, "asymmetry": 0.0, "isotope": "75As", "quadrupole_coupling_size_MHz": 25.2, "highest_NQR_line_MHz": 12.6}, "Cl1": {"Vzz_1e21_V_per_m2": -4.15, "asymmetry": 0.0, "Vzz_axis": "along c", "isotope": "35Cl", "quadrupole_coupling_size_MHz": 8.19, "highest_NQR_line_MHz": 4.09}, "Cl2": {"Vzz_1e21_V_per_m2": -4.5, "asymmetry": 0.5, "Vzz_axis": "at right angles to c", "isotope": "35Cl", "quadrupole_coupling_size_MHz": 8.89, "highest_NQR_line_MHz": 4.62}}}, "ground_state": {"method": "r²SCAN+rVV10", "program": "dft", "energy_above_hull_meV_per_atom": 28, "magnetic_order": "ferromagnetic", "kind_of_order_is_decided_in_this_method": false}, "notes_on_the_results": {"notes": ["By Löwdin's projections, Cl1's p orbital along the axis of Vzz holds 1.86 electrons, and the two across it 1.78 each on average; Cl2's p orbital along the axis of Vzz holds 1.88 electrons, and the two across it 1.80 each on average. These counts move charge from anions to cations, so they compare only between sites with like neighbours, and to about 0.03 electron. In our tests an imbalance of under 0.2 electron followed the gradient poorly.", "At Ca, Eu and As, a coarser mesh of k-points may change the gradient by up to a quarter, or by 0.04 × 10²¹ V/m² where it is small.", "The remaining notes are on the crystal's structure and ground state.", "The magnetic order is undecided, since the lowest states are too close to rank with confidence.", "r²SCAN puts europium's filled 4f states too high, which often closes a gap, and then makes its magnetic order unreliable. In that functional the crystal's electrons nearly fill whole bands, so the real one may well be a semiconductor.", "r²SCAN+rVV10 can choose the wrong magnetic order in a metal."]}, "run_times": {"this_property": ["r²SCAN+rVV10 single point with electric field gradients, 2 runs (7 atoms, spin-polarised): 53 s (2,016 k-points) and 69 s (896 k-points) on 16 vCPUs (Intel Xeon).", "r²SCAN+rVV10 single point (7 atoms, 432 k-points, spin-polarised): 38 s on 16 vCPUs (Intel Xeon).", "Together these used 43 vCPU-minutes."]}}